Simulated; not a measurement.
{"film": "amorphous InGaZnO₄ of low density (5.24 g/cm³)", "defect": "one H in an oxygen vacancy", "method": "Plane-wave PAW DFT in VASP 6.6.1, with the potentials In_d, Ga_d_GW, Zn, O and H, at 450 eV, in a periodic amorphous cell of about 72 metal atoms, made self-consistent at the one k-point (¼, ¼, ¼). Each run begins with a rough one in PBEsol, which in a charged cell gives a BRMIX warning, as it starts from neutral atoms. Every run is a single point at a structure that r²SCAN relaxed in our DFT code, in a cell that a learned potential had quenched. A defect's structure is a minimum from a search about one site. It needn't be the lowest there, nor its charge the stable one. The cell has one defect for about 100 O, and a uniform background cancels any charge. Its O are matched to the perfect film's by the least movement, which also names any vacant site, and a distance from the defect is from the nearest of that site and its H. r²SCAN and LAK are meta-GGAs, and HSE06 is a screened hybrid. A shift is a core electron's binding energy, as XPS sees it, less its element's mean in the perfect cell. An initial-state shift has no hole, and is that of the depth of r²SCAN's 1s level, for the metals too. A shift with the hole comes from the cost in total energy of taking an electron from one atom's O 1s, In 3d, Ga 2p or Zn 2p shell and out of the cell, while the valence electrons relax, without spin, and the atoms and the other core electrons are held. That cost less the 1s level's depth is set against its mean over eight O, or two atoms of that metal, drawn at random from the perfect cell, and the difference is added to the initial-state shift. A defect's cell is aligned with the perfect one on the levels of the half of the atoms that lie furthest from the defect. The atoms described are any hydroxyl's O, the nearest metal to any H on metal and, where electrons are trapped, the nearby metal or pair of metals whose spheres gain most s electrons in r²SCAN. Beside an H, those must also match the metals that hold the electrons in our DFT code. If that leaves no O or no metal, the most changed one is added, which is that within 4 Å whose 1s level the defect moves most, up or down. In, Ga and Zn count as bonded to O within 2.65, 2.35 and 2.5 Å, and to H within 2.45, 2.2 and 2.25, and H to O within 1.3.", "film's_making": "The film is modelled by 8 cubic, periodic and stoichiometric cells of 168 atoms, with no surface and no hydrogen of their own. A learned potential cooled each from a melt, at 10 K/ps from 1,900 to 700 K, in a swollen box that it then released, which left it less dense, with wider voids. r²SCAN relaxed the cells to zero pressure, though a cube keeps a shear stress of about 1 GPa, and aged them: it put a vacancy (neutral, and +2) or a proton at each O, or a hydride beside each metal atom, relaxed, undid that and relaxed again, and kept any form that was over 0.04 eV lower with no O–O or metal–metal bond. A wider search can still find lower ones. A sputtered or ALD film isn't made so, and its structure may differ.", "known_errors": "An initial-state shift can have the wrong sign beside a defect: in our first 450 or so defects, r²SCAN's hole added 0.4 to 1.0 eV at a hydroxyl, and took 0.3 to 1.0 eV from a metal with trapped electrons, 0.2 ± 0.1 from a hydride's metal and 0.1 ± 0.2 from an O beside a vacancy. Beside a charged defect that was alone, with no free carriers, the shifts would be roughly 0.2 eV higher for each positive charge and lower for each negative one, which can be 100% of them, and that isn't added. The few drawn atoms leave the zero of the shifts with a hole unsure by about 0.04 eV, or 8% of a shift of 0.5 eV. In five defects' cells, a cutoff of 600 eV or four k-points moved r²SCAN's shifts by at most 0.01 eV, or 2% of their mean size. Between gases, such shifts were within about 5% of those of PySCF with all electrons, though each metal had only two or three gases. No larger cell was tried, and no second code has repeated a film.", "lab_check": "Against hydroxyls' measured O 1s shifts in eight crystalline hydroxides and oxyhydroxides, r²SCAN's were 14% (0.16 eV) off on average, mostly too small, which passes our bar of 25%. LAK's and HSE06's were 12% off. In amorphous InGaZnO₄, ZnGa₂O₄ and ZnAl₂O₄, seven separations of O 1s from a metal's line, less the same in that metal's own oxide, were 92% (0.23 eV) off in r²SCAN, which misses that bar, though the sources themselves scatter by 0.1 to 0.3 eV. The shifts of metal–metal bonds in GaSe and InSe had the right sign and were 33% too small, but are too few for a test. No shift at a vacancy or a hydride was checked.", "series": "XPS shifts: single H atoms in oxygen vacancies in amorphous InGaZnO₄ of low density (5.24 g/cm³)", "cell": {"name": "cell 8, site 117", "atoms_with_no_defect": "In24 Ga24 Zn24 O96", "side_Å": 13.34, "film's_density_g/cm³": 5.24}, "charge": "−1", "hydrogen_is": "H on metal", "metals_about_the_vacant_site_in_the_perfect_film": "InZn2", "atoms_within_4_Å_of_the_defect_or_described_below,_by_their_numbers_in_this_cell,_xyz_in_Å": "the vacant site: -2.91 2.03 -1.20; H 167: 0.00 0.00 0.00; Zn 62: -1.49 -0.46 0.20; In 7: -3.28 3.70 -0.93; Zn 67: -3.96 1.27 0.01; Zn 54: -4.08 1.48 -2.54; O 86: -1.31 3.12 -0.43; In 4: 0.95 -0.88 -1.64; O 102: -2.91 -0.15 -2.24; Zn 59: -0.43 2.07 -1.74; O 141: -0.24 0.47 -2.72; O 93: 2.71 -0.57 -0.53; O 89: 0.65 -2.77 -0.82; O 134: -2.93 0.20 1.18; O 77: -2.18 -2.17 -0.48; O 160: -3.85 2.61 -4.21; O 149: -3.66 4.95 -2.68; O 143: -5.28 4.37 -0.40; O 106: -5.86 1.05 0.36; O 110: -5.65 0.21 -2.47; O 164: 2.50 1.67 -2.21; O 125: -2.54 5.64 -0.17; Ga 36: -3.67 -1.67 -1.46; Zn 63: -2.71 4.32 -4.22; Ga 32: 3.66 0.96 -0.93; In 9: -1.75 -0.50 -3.99", "about_this_form": ["Its H is bonded as at charge +1, and metals nearby trap the two further electrons. Except in Ga-rich films with no In, such forms nearly always lie over their site's form at +1 in HSE06, even with the Fermi level at the conduction edge."], "atoms": [{"line": "O 1s of atom 93", "is": "the most changed O within 4 Å", "neighbours_(and_how_many_O_each_metal_has)": "Ga at 1.85 Å (4 O), In at 2.06 Å (4 O), In at 2.10 Å (4 O)", "from_the_defect_Å": 2.82, "in_the_perfect_film": "Ga at 1.85 Å (4 O), In at 2.05 Å (5 O), In at 2.13 Å (5 O)", "moved_from_there_Å": 0.38, "initial-state_shift_in_r²SCAN_eV": 0.18, "of_which_the_change_from_the_perfect_film_eV": 0.32, "shift_with_the_hole_eV": {"r²SCAN": 0.29, "LAK": 0.27, "HSE06": 0.33}}, {"line": "Zn 2p of atom 62", "is": "the nearest metal to an H on metal", "neighbours": "O at 1.86 and 1.97 Å; H at 1.57 Å; nearest metal Ga at 2.99 Å", "from_the_defect_Å": 1.57, "in_the_perfect_film": "O at 1.86, 1.87 and 1.97 Å; nearest metal Zn at 2.83 Å", "moved_from_there_Å": 0.13, "initial-state_shift_in_r²SCAN_eV": 0.93, "of_which_the_change_from_the_perfect_film_eV": 0.73, "shift_with_the_hole_eV": {"r²SCAN": 0.57, "LAK": 0.54, "HSE06": 0.55}}, {"line": "Zn 2p of atom 67", "is": "a metal with a share of the trapped electrons", "neighbours": "O at 1.89 and 1.95 Å; nearest metal Zn at 2.56 Å", "from_the_defect_Å": 1.77, "in_the_perfect_film": "O at 1.92, 1.95, 1.95 and 2.20 Å; nearest metal Zn at 2.83 Å", "moved_from_there_Å": 0.36, "s_electrons_gained_in_r²SCAN": 0.08, "initial-state_shift_in_r²SCAN_eV": 0.95, "of_which_the_change_from_the_perfect_film_eV": 0.95, "shift_with_the_hole_eV": {"r²SCAN": 0.15, "LAK": 0.11, "HSE06": 0.11}}, {"line": "Zn 2p of atom 54", "is": "a metal with a share of the trapped electrons", "neighbours": "O at 2.01, 2.02 and 2.03 Å; nearest metal Zn at 2.56 Å", "from_the_defect_Å": 1.86, "in_the_perfect_film": "O at 1.93, 2.01, 2.02 and 2.03 Å; nearest metal Zn at 2.92 Å", "moved_from_there_Å": 0.42, "s_electrons_gained_in_r²SCAN": 0.05, "initial-state_shift_in_r²SCAN_eV": 0.8, "of_which_the_change_from_the_perfect_film_eV": 0.86, "shift_with_the_hole_eV": {"r²SCAN": 0.14, "LAK": 0.12, "HSE06": 0.12}}], "other_atoms_within_4_Å": {"columns": "the atom (and its neighbours), its distance from the defect in Å, its initial-state shift in r²SCAN, and the change in that from the perfect film, in eV", "rows": ["In 7 (4 O, was 5 O) 1.73 -0.15 0.20", "O 86 (In2Zn) 2.08 -0.70 0.14", "In 4 (4 O and 1 H, was 5 O) 2.09 0.29 0.22", "O 102 (InGaZn) 2.41 -0.28 -0.12", "Zn 59 (3 O, was 4 O) 2.53 0.62 0.73", "O 141 (In2Zn, was InZn2) 2.77 -0.15 0.08", "O 89 (In3) 2.96 -0.41 -0.03", "O 134 (Zn3) 3.00 -0.49 0.18", "O 77 (InGaZn) 3.12 -0.18 0.06", "O 160 (GaZn3) 3.20 0.07 -0.17", "O 149 (In2Zn2) 3.36 -0.28 -0.24", "O 143 (In2Ga) 3.42 -0.47 -0.32", "O 106 (InGaZn) 3.48 -0.47 0.03", "O 110 (GaZn3) 3.52 -0.18 -0.10", "O 164 (InGa2) 3.73 -0.09 0.00", "O 125 (In2Zn2) 3.78 -0.58 -0.13", "Ga 36 (4 O) 3.78 -0.25 -0.04", "Zn 63 (4 O) 3.79 -0.21 0.02", "Ga 32 (4 O) 3.90 -0.08 -0.03", "In 9 (5 O, was 4 O) 3.94 -0.04 -0.22"]}, "initial-state_shifts_in_r²SCAN_of_the_cell's_95_O": {"mean_change_from_the_perfect_film_of_the_14_within_4_Å_eV": -0.02, "greatest_eV": {"here": 0.76, "at_the_same_sites_in_the_perfect_film": 0.76}, "number_over_+0.8_eV": {"here": 0, "at_the_same_sites_in_the_perfect_film": 0}}, "rough_addition_to_the_shifts_beside_the_defect_if_it_were_alone,_with_no_background_or_free_carriers,_as_a_point_charge_in_the_film's_calculated_static_permittivity_eV": -0.25, "mean_seconds_for_one_hole_on_16_vCPUs,_with_the_last_two_starting_from_r²SCAN's_orbitals": {"the start in PBEsol": 266, "r²SCAN": 432, "LAK": 494, "HSE06": 2734}, "run_times": ["r²SCAN ground state, with core levels and field gradients, in VASP, 2 runs (168 atoms): 573 to 762 s each on 16 vCPUs (AMD EPYC).", "single points with a core hole in r²SCAN, then LAK, then HSE06, in VASP, 4 runs (168 atoms): 3,133 to 4,883 s each on 16 vCPUs (AMD EPYC).", "LAK ground state, with core levels and field gradients, in VASP (168 atoms): 4,181 s on 16 vCPUs (AMD EPYC).", "HSE06 ground state, with core levels and field gradients, in VASP (168 atoms): 2,477 s on 16 vCPUs (Intel Xeon)."]}